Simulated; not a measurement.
{"formula": "CsPuO4", "space_group": "P2_1/c", "property": "electric field gradients and quadrupole couplings", "method": {"name": "r²SCAN+U (U = 1 eV on Pu)", "program": "dft", "known_error": "In our tests on 74 crystals, none a known magnet or with a U, 83 quadrupole couplings lay typically 10% from the measured ones, but small ones can be far off, and in four salts with nearly degenerate d orbitals Fe's Mössbauer splittings were mostly 1.6 to 3 times too large."}, "notes": ["The gradients are for atoms at rest. Vzz is the tensor's principal value of largest size. A coupling is the size of eQVzz/h, for the isotope's tabulated quadrupole moment Q (Stone, IAEA, INDC(NDS)-0833, 2021). A site's number counts its element's sites in the structure's order.", "Spin–orbit coupling is left out, which can move the gradients at and beside Pu. In our tests it moved some heavy elements' by next to nothing, and Bi's in Bi₂Se₃ by over half.", "The gradients are those of the magnetic state, whose order, uneven filling of the orbitals or slight distortion can give a site a gradient or an asymmetry that the structure's symmetry forbids. Where it makes a site's atoms differ, the largest is given. An NQR line leaves out the hyperfine field of that order, which would split it.", "The remaining notes are on the crystal's structure and ground state.", "With spin–orbit coupling a gap in r²SCAN+U is usually too narrow, so it needn't be nearer the real one than the gap without.", "r²SCAN+U can choose the wrong magnetic order, or give one to a crystal that really has none."], "caution": "Some of these results are doubtful; see the notes after them.", "values": {"sites": {"Cs": {"Vzz_1e21_V_per_m2": -6.09, "asymmetry": 0.73, "isotope": "133Cs", "quadrupole_coupling_size_MHz": 0.505, "highest_NQR_line_MHz": 0.102}, "Pu1": {"Vzz_1e21_V_per_m2": null}, "Pu2": {"Vzz_1e21_V_per_m2": null}, "O1": {"Vzz_1e21_V_per_m2": 6.48, "asymmetry": 0.57, "Vzz_axis": "towards a neighbouring Pu", "isotope": "17O", "quadrupole_coupling_size_MHz": 4.01, "highest_NQR_line_MHz": 1.14}, "O2": {"Vzz_1e21_V_per_m2": 6.43, "asymmetry": 0.54, "Vzz_axis": "towards a neighbouring Pu", "isotope": "17O", "quadrupole_coupling_size_MHz": 3.98, "highest_NQR_line_MHz": 1.14}, "O3": {"Vzz_1e21_V_per_m2": 5.56, "asymmetry": 0.54, "Vzz_axis": "towards a neighbouring Pu", "isotope": "17O", "quadrupole_coupling_size_MHz": 3.44, "highest_NQR_line_MHz": 0.982}, "O4": {"Vzz_1e21_V_per_m2": 5.54, "asymmetry": 0.54, "Vzz_axis": "towards a neighbouring Pu", "isotope": "17O", "quadrupole_coupling_size_MHz": 3.43, "highest_NQR_line_MHz": 0.979}}}, "structure": {"cell": {"a": 6.434, "b": 8.265, "c": 8.331, "beta": 91.29}, "sites": [["Cs", "4e", 0.4789, 0.2171, 0.2459], ["Pu", "2a", 0, 0, 0], ["Pu", "2c", 0, 0, 0.5], ["O", "4e", 0.0718, 0.5136, 0.2262], ["O", "4e", 0.0882, 0.2241, 0.0033], ["O", "4e", 0.2663, 0.5596, 0.5408], ["O", "4e", 0.2677, 0.5436, 0.9546]], "relaxed_in": "r²SCAN+U (U = 1 eV on Pu)", "starting_structure": "a guess, made by putting other elements into another crystal's structure, and relaxing or resizing it with learned potentials"}, "ground_state": {"method": "r²SCAN+U", "program": "dft", "energy_above_hull_meV_per_atom": 0, "magnetic_order": "ferrimagnetic"}, "notes_on_the_results": {"notes": ["In 10²¹ V/m², Vzz comes out as +88.8 (asymmetry 0.31) at Pu1 and +89.1 (asymmetry 0.30) at Pu2. That isn't given as a value, since the f shell may be partly filled, and this calculation can't be relied on for which of its orbitals are filled.", "By Löwdin's projections, O1's p orbital along the axis of Vzz holds 1.42 electrons, and the two across it 1.60 each on average; O2's p orbital along the axis of Vzz holds 1.42 electrons, and the two across it 1.60 each on average; O3's p orbital along the axis of Vzz holds 1.41 electrons, and the two across it 1.55 each on average. These counts move charge from anions to cations, so they compare only between sites with like neighbours, and to about 0.03 electron. In our tests an imbalance of under 0.2 electron followed the gradient poorly.", "The remaining notes are on the crystal's structure and ground state.", "The ground state's moments on plutonium are the spins alone, without the orbital moments that spin–orbit coupling brings. The real moments on plutonium, and their order, may be quite different, or they may vanish.", "Its opposed Pu moments are equal, as in an antiferromagnet, and it counts as ferrimagnetic only because no symmetry relates their sites.", "The electrons with a U may settle in several states, and this is the lowest that a search found in this cell."]}, "run_times": {"this_property": ["r²SCAN+U single point with electric field gradients (24 atoms, 112 k-points, spin-polarised): 64 s on 16 vCPUs (AMD EPYC).", "r²SCAN+U single point (24 atoms, 112 k-points, spin-polarised): 2.5 min on 16 vCPUs (Intel Xeon).", "Together these used 58 vCPU-minutes."]}}